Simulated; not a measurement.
{"material": "ZrO2, as a (111) film at -3% biaxial strain", "wanted": "its permittivity, stiffness and piezoelectric constants", "series": ["Fluorite oxides, in a cell of 32 formula units, as a (111) film at -3% strain: the host changes", "ZrO2, in a cell of 32 formula units, as a film at -3% strain: the film's plane changes", "ZrO2, in a cell of 32 formula units, as a (111) film: the strain changes"], "method": "Plane-wave PAW DFT in our DFT code, at 0 K, in a neutral periodic cell of 32 formula units, Zr32O64, with a smooth cutoff centred at 570 eV (510 in HSE06). Structures were searched with the learned potential PET-MAD, and relaxed on the forces of r²SCAN+rVV10. The film is a bulk cell with no surfaces, whose plane is held at this strain from the same composition's stress-free polar phase (positive is tensile). It can stretch and shear out of that plane. The other phases are clamped to that plane, each in the lowest of the orientations that fit it best. One that wasn't found may last in an orientation that fits less well. Values in r²SCAN, PBEsol and LDA are each relaxed again in that functional, on its own lattice. Gaps are between the last filled and the first empty level on four k-points that include Γ, after a search for lower electronic states, and HSE06's are on the r²SCAN+rVV10 structures. Optical permittivities and Born charges are by perturbation theory, on k-points that our DFT code refines. The ions' harmonic response, the stiffness and the Berry phases are by finite differences on the k-point (¼, ¼, ¼).", "definitions": "Permittivities are relative and at fixed strain, stiffnesses are at fixed field, and piezoelectric constants are the proper ones. All are those of one domain, with no part from moving walls, hopping defects or a change of phase. Axes 1, 2 and 3 are x, y and z, which lie along or near each cell's a, b and c. In the polar phase a is the long axis, and c points along the polarisation as counted from the fluorite structure. The tetragonal phase has a cell like the fluorite's, and its fourfold axis is that of its largest shift, which is usually a. d33f is along the normal of the film, with the plane across it clamped. A mean is a third of the trace. Stiffnesses are the slopes of the stress in the strained state, and C13 is that of σ3. The effective polar frequency is that at which one vibration with all the Born charges' strength would give the ions' part of the permittivity. The shifts are means along axis 3, for a field or a strain along it, and linearity is tested only there. Coordinations are Hoppe's effective ones.", "known_errors": ["Mean errors of r²SCAN+rVV10 against measurements at room temperature, with marks that were set beforehand: monoclinic and polar fluorites' static permittivity, 17% on 4 values (mark 25%); bulk yttria-stabilised zirconia's static permittivity, 21% on 4 values (mark 20%) and 44% on 1 change with doping, which misses; doped tetragonal and cubic films' static permittivity, 41% on 6 values (mark 25%), which misses; yttria-stabilised zirconia's optical permittivity, 9% on 1 value (mark 10%).", "For HfO2 and its alloys alone, the sizes were off by these amounts: static permittivity −31 to +145% (8 values).", "For ZrO2 and its alloys alone, the sizes were off by these amounts: static permittivity −11 to +27% (6 values); optical permittivity +9% (1 value).", "Laboratories differ by up to about half on these permittivities. Stiffnesses, piezoelectric constants, strained films and uncompensated vacancies weren't checked against measurements.", "Against denser k-meshes, in one or two doped cells, the semilocal permittivities, stiffnesses and e33 moved by 0.2% at most, and the shears' e by under 2%, but the one k-point splits tetragonal HfO2's two equal principal values by up to 6%.", "In 16 polar cells VASP, along our DFT code's patterns of shifts, differed on average by 2.9% in the ions' part of ε33, 3.7% in e33 and 0.6% in C33.", "In 3 doped hafnias, the standard deviation between two or three quasi-random arrangements was 0 to 2% in the monoclinic phase's mean static permittivity, 1 to 5% in the polar one's, 18 to 39% in the tetragonal one's and 7 to 43% in e33.", "In 5 doped zirconias, the standard deviation between two or three quasi-random arrangements was 0 to 1% in the monoclinic phase's mean static permittivity, 1 to 10% in the polar one's, 2 to 7% in the tetragonal one's and 3 to 32% in e33."], "doubts": ["Some of these results are doubtful; see the notes after them."], "phases": {"polar orthorhombic (Pca2₁)": {"mean_static_permittivity": {"r²SCAN+rVV10": 23.7, "r²SCAN": 24.4, "PBEsol": 24.9, "LDA": 23.4}, "static_permittivity_normal_to_the_film": {"r²SCAN+rVV10": 25.4, "r²SCAN": 26.2, "PBEsol": 26.7, "LDA": 24.8}, "static_permittivity_11_22_33": {"r²SCAN+rVV10": [19.9, 24.2, 27.1], "r²SCAN": [20.4, 25.2, 27.8], "PBEsol": [21.0, 26.1, 27.6], "LDA": [19.8, 24.4, 26.0]}, "mean_optical_permittivity": {"r²SCAN+rVV10": 5.08, "r²SCAN": 5.05, "PBEsol": 5.54, "LDA": 5.52}, "e33_C_per_m2": {"r²SCAN+rVV10": -2.74, "r²SCAN": -2.42, "PBEsol": -2.59, "LDA": -2.99}, "e31_C_per_m2": {"r²SCAN+rVV10": -1.2, "r²SCAN": -1.33, "PBEsol": -1.11, "LDA": -0.93}, "e32_C_per_m2": {"r²SCAN+rVV10": -2.33, "r²SCAN": -2.28, "PBEsol": -2.19, "LDA": -2.18}, "e15_C_per_m2": {"r²SCAN+rVV10": -0.14, "r²SCAN": -0.16, "PBEsol": -0.15, "LDA": -0.1}, "e24_C_per_m2": {"r²SCAN+rVV10": 0.78, "r²SCAN": 0.81, "PBEsol": 0.84, "LDA": 0.82}, "d33f_pm_per_V": {"r²SCAN+rVV10": -4.55, "r²SCAN": -4.96, "PBEsol": -4.5, "LDA": -4.16}, "C11_C22_C33_GPa": {"r²SCAN+rVV10": [445, 403, 358], "r²SCAN": [430, 406, 376], "PBEsol": [429, 391, 351], "LDA": [460, 408, 347]}, "C23_C13_C12_GPa": {"r²SCAN+rVV10": [131, 141, 193], "r²SCAN": [134, 137, 183], "PBEsol": [131, 142, 189], "LDA": [136, 155, 210]}, "C44_C55_C66_GPa": {"r²SCAN+rVV10": [92, 103, 141], "r²SCAN": [90, 96, 135], "PBEsol": [85, 96, 133], "LDA": [91, 105, 143]}, "gap_eV": {"r²SCAN+rVV10": 4.46, "r²SCAN": 4.45, "PBEsol": 3.91, "LDA": 3.95, "HSE06": 5.58}, "lattice_constants_A": {"r²SCAN+rVV10": [5.199, 5.01, 5.034], "r²SCAN": [5.214, 5.021, 5.051], "PBEsol": [5.187, 5.001, 5.024], "LDA": [5.145, 4.966, 4.983]}, "what_explains_them_in_r²SCAN+rVV10": {"angles_deg": [87.7, 87.9, 87.9], "volume_per_cation_site_A3": 32.71, "density_g_per_cm3": 6.254, "by_element": {"Zr": {"coordination": 6.7, "bond_A": 2.124, "bader_charge_e": 2.68, "mean_born_charge_e": 5.38, "shift_against_O_pm_per_MV_per_cm": 0.89, "shift_against_O_pm_per_percent_of_strain": -1.73}, "O": {"coordination": 3.4, "bond_A": 2.123, "bader_charge_e": -1.34, "mean_born_charge_e": -2.69}}, "mean_stress_in_the_plane_GPa": -13.3, "anions'_mean_polar_shift_A": 0.312, "effective_polar_frequency_per_cm": 323, "ions'_part_of_the_permittivity_33": {"linear": 22.1, "between fields of ±1 MV/cm": 22.1}, "with_the_ions_clamped": {"e33_C_per_m2": 0.66, "C33_GPa": 452}, "ions'_part_of_e33_C_per_m2": {"linear": -3.4, "between strains of ±0.5%": -3.41}}}, "tetragonal (P4₂/nmc)": {"orientation": "It has its fourfold axis at about 55° to the film's normal.", "mean_static_permittivity": {"r²SCAN+rVV10": 22.4, "r²SCAN": 22.2, "PBEsol": 22.9, "LDA": 29.7}, "static_permittivity_normal_to_the_film": {"r²SCAN+rVV10": 15.2, "r²SCAN": 13.9, "PBEsol": 14.7, "LDA": 32.6}, "static_permittivity's_principal_values": {"r²SCAN+rVV10": [14.4, 18.5, 34.3], "r²SCAN": [13.5, 18.0, 35.1], "PBEsol": [14.3, 18.6, 35.7], "LDA": [18.7, 33.4, 37.1]}, "mean_optical_permittivity": {"r²SCAN+rVV10": 4.88, "r²SCAN": 4.81, "PBEsol": 5.26, "LDA": 5.53}, "gap_eV": {"r²SCAN+rVV10": 4.74, "r²SCAN": 4.76, "PBEsol": 4.2, "LDA": 3.96, "HSE06": 5.86}, "lattice_constants_A": {"r²SCAN+rVV10": [5.149, 5.129, 5.345], "r²SCAN": [5.173, 5.156, 5.401], "PBEsol": [5.152, 5.131, 5.361], "LDA": [5.046, 5.022, 5.118]}, "share_of_Hf_and_Zr_with_eight_bonds_of_those_that_vacancies_allow": {"r²SCAN+rVV10": 0.0, "r²SCAN": 0.0, "PBEsol": 0.0, "LDA": 1.0}, "what_explains_them_in_r²SCAN+rVV10": {"angles_deg": [83.2, 85.2, 87.2], "volume_per_cation_site_A3": 34.89, "density_g_per_cm3": 5.864, "by_element": {"Zr": {"coordination": 6.1, "bond_A": 2.127, "bader_charge_e": 2.68, "mean_born_charge_e": 5.23, "shift_against_O_pm_per_MV_per_cm": 0.43}, "O": {"coordination": 3.1, "bond_A": 2.13, "bader_charge_e": -1.34, "mean_born_charge_e": -2.61}}, "mean_stress_in_the_plane_GPa": 1.7, "anions'_mean_tetragonal_shift_along_a_b_c_A": [0.0, 0.0, 0.35], "effective_polar_frequency_per_cm": 314, "ions'_part_of_the_permittivity_33": {"linear": 10.7, "between fields of ±1 MV/cm": 10.7}}}, "monoclinic (P2₁/c)": {"orientation": "It has its long axis (when stress-free) at about 55° to the film's normal, its twofold axis at about 55° to the film's normal and the normal within its acute angle.", "mean_static_permittivity": {"r²SCAN+rVV10": 20.4, "LDA": 20.1}, "static_permittivity_normal_to_the_film": {"r²SCAN+rVV10": 22.0, "LDA": 21.6}, "static_permittivity's_principal_values": {"r²SCAN+rVV10": [15.8, 20.7, 24.7], "LDA": [15.8, 20.4, 24.1]}, "mean_optical_permittivity": {"r²SCAN+rVV10": 4.95, "LDA": 5.38}, "gap_eV": {"r²SCAN+rVV10": 4.43, "LDA": 3.93, "HSE06": 5.53}, "lattice_constants_A": {"r²SCAN+rVV10": [5.106, 5.124, 5.261], "LDA": [5.056, 5.079, 5.193]}, "no_value": {"r²SCAN": "It relaxed to a structure nearer to the tetragonal phase. It ended 0.25 Å rms from the pure tetragonal phase, with 0 atoms over 0.7 Å from its sites, and 47% of the way to the monoclinic phase.", "PBEsol": "It relaxed to a structure nearer to the tetragonal phase. It ended 0.15 Å rms from the pure tetragonal phase, with 0 atoms over 0.7 Å from its sites, and 11% of the way to the monoclinic phase."}, "what_explains_them_in_r²SCAN+rVV10": {"angles_deg": [84.1, 86.5, 87.7], "volume_per_cation_site_A3": 34.14, "density_g_per_cm3": 5.993, "by_element": {"Zr": {"coordination": 6.6, "bond_A": 2.125, "bader_charge_e": 2.68, "mean_born_charge_e": 5.33, "shift_against_O_pm_per_MV_per_cm": 0.51}, "O": {"coordination": 3.3, "bond_A": 2.125, "bader_charge_e": -1.34, "mean_born_charge_e": -2.67}}, "mean_stress_in_the_plane_GPa": -7.6, "effective_polar_frequency_per_cm": 350, "ions'_part_of_the_permittivity_33": {"linear": 12.3, "between fields of ±1 MV/cm": 12.3}}}}, "changes": {"from": "ZrO2, as a (111) film at 0% biaxial strain", "the polar phase's static permittivity normal to the film": {"r²SCAN+rVV10": 0.3, "r²SCAN": 0.3, "PBEsol": 0.3, "LDA": 0.2, "methods_agree_on_the_sign": "too close to tell"}, "the polar phase's e33, in C/m²": {"r²SCAN+rVV10": -1.07, "r²SCAN": -0.93, "PBEsol": -1.02, "LDA": -1.21, "methods_agree_on_the_sign": "yes"}, "the polar phase's d33 with its plane clamped, in pm/V": {"r²SCAN+rVV10": -2.19, "r²SCAN": -2.42, "PBEsol": -2.31, "LDA": -2.27, "methods_agree_on_the_sign": "yes"}, "the tetragonal phase's static permittivity normal to the film, with its fourfold axis at about 55° to the film's normal": {"r²SCAN+rVV10": -35.7, "r²SCAN": -45.3, "PBEsol": -38.6, "LDA": -8.3, "methods_agree_on_the_sign": "yes"}, "the monoclinic phase's static permittivity normal to the film, with its long axis (when stress-free) at about 55° to the film's normal, its twofold axis at about 55° to the film's normal and the normal within its acute angle": {"r²SCAN+rVV10": -0.9, "methods_agree_on_the_sign": "yes", "note": "In at least one method the other case's monoclinic cell is far from its pure phase."}}, "r²SCAN+rVV10_structure_of_the_polar_phase": {"cell_A": [[10.395, 0.198, 0.205], [0.169, 10.017, 0.205], [0.169, 0.198, 10.065]], "fractional_positions": {"Zr": "0.9854 0.9932 0.9991; 0.9854 0.9932 0.4991; 0.0160 0.7580 0.7519; 0.0160 0.7580 0.2519; 0.9854 0.4932 0.9991; 0.9854 0.4932 0.4991; 0.0160 0.2580 0.7519; 0.0160 0.2580 0.2519; 0.7648 0.9887 0.7488; 0.7648 0.9887 0.2488; 0.7337 0.7600 0.0006; 0.7337 0.7600 0.5006; 0.7648 0.4887 0.7488; 0.7648 0.4887 0.2488; 0.7337 0.2600 0.0006; 0.7337 0.2600 0.5006; 0.4854 0.9932 0.9991; 0.4854 0.9932 0.4991; 0.5160 0.7580 0.7519; 0.5160 0.7580 0.2519; 0.4854 0.4932 0.9991; 0.4854 0.4932 0.4991; 0.5160 0.2580 0.7519; 0.5160 0.2580 0.2519; 0.2648 0.9887 0.7488; 0.2648 0.9887 0.2488; 0.2337 0.7600 0.0006; 0.2337 0.7600 0.5006; 0.2648 0.4887 0.7488; 0.2648 0.4887 0.2488; 0.2337 0.2600 0.0006; 0.2337 0.2600 0.5006", "O": "0.8698 0.8537 0.8756; 0.8817 0.8516 0.6241; 0.8698 0.8537 0.3756; 0.8817 0.8516 0.1241; 0.9349 0.5849 0.8117; 0.8135 0.5859 0.5643; 0.9349 0.5849 0.3116; 0.8135 0.5859 0.0643; 0.8698 0.3537 0.8756; 0.8817 0.3516 0.6241; 0.8698 0.3537 0.3756; 0.8817 0.3516 0.1241; 0.9349 0.0849 0.8116; 0.8135 0.0859 0.5643; 0.9349 0.0849 0.3116; 0.8135 0.0859 0.0643; 0.6183 0.8941 0.8731; 0.6317 0.8956 0.6244; 0.6183 0.8941 0.3731; 0.6317 0.8956 0.1244; 0.6869 0.6618 0.8158; 0.5628 0.6621 0.5642; 0.6869 0.6618 0.3158; 0.5628 0.6621 0.0642; 0.6183 0.3941 0.8731; 0.6317 0.3956 0.6244; 0.6183 0.3941 0.3731; 0.6317 0.3956 0.1244; 0.6869 0.1618 0.8158; 0.5628 0.1621 0.5642; 0.6869 0.1618 0.3158; 0.5628 0.1621 0.0642; 0.3698 0.8537 0.8756; 0.3817 0.8516 0.6241; 0.3698 0.8537 0.3756; 0.3817 0.8516 0.1241; 0.4349 0.5849 0.8116; 0.3135 0.5859 0.5643; 0.4348 0.5849 0.3116; 0.3135 0.5859 0.0643; 0.3698 0.3537 0.8756; 0.3817 0.3516 0.6241; 0.3698 0.3537 0.3756; 0.3817 0.3516 0.1241; 0.4349 0.0849 0.8117; 0.3135 0.0859 0.5643; 0.4349 0.0849 0.3116; 0.3135 0.0859 0.0643; 0.1183 0.8941 0.8731; 0.1317 0.8956 0.6244; 0.1183 0.8941 0.3731; 0.1317 0.8956 0.1244; 0.1869 0.6618 0.8158; 0.0628 0.6621 0.5642; 0.1869 0.6618 0.3158; 0.0628 0.6621 0.0642; 0.1183 0.3941 0.8731; 0.1317 0.3956 0.6244; 0.1183 0.3941 0.3731; 0.1317 0.3956 0.1244; 0.1869 0.1618 0.8158; 0.0628 0.1621 0.5642; 0.1869 0.1618 0.3158; 0.0628 0.1621 0.0642"}}, "notes_on_the_results": {"doubts": ["In r²SCAN+rVV10, r²SCAN and PBEsol the tetragonal cell has distorted with the cell's own period, and only 0% of the Hf and Zr that could have eight bonds keep them. That can halve its permittivity. The other methods are in a less distorted form."]}, "run_times": ["one phase's search with PET-MAD, and its r²SCAN+rVV10 relaxations in our DFT code, 3 runs (96 atoms): 53 to 91 s each on 4 vCPUs (AMD EPYC).", "one phase's r²SCAN+rVV10 relaxations in our DFT code as a clamped film, with starts and steps from PET-MAD, 3 runs (96 atoms): 76 to 209 s each on 4 vCPUs (AMD EPYC).", "r²SCAN+rVV10 relaxations and responses to fields and strains, for 3 phases, in our DFT code (96 atoms): 3,847 s on 8 vCPUs (AMD EPYC).", "the phases relaxed again in r²SCAN, in our DFT code, with steps from PET-MAD (96 atoms): 255 s on 4 vCPUs (AMD EPYC).", "r²SCAN relaxations and responses to fields and strains, for 2 phases, in our DFT code (96 atoms): 1,230 s on 8 vCPUs (AMD EPYC).", "the phases relaxed again in PBEsol, in our DFT code, with steps from PET-MAD (96 atoms): 229 s on 4 vCPUs (AMD EPYC).", "PBEsol relaxations and responses to fields and strains, for 2 phases, in our DFT code (96 atoms): 1,067 s on 8 vCPUs (AMD EPYC).", "the phases relaxed again in LDA, in our DFT code, with steps from PET-MAD (96 atoms): 204 s on 4 vCPUs (AMD EPYC).", "LDA relaxations and responses to fields and strains, for 3 phases, in our DFT code (96 atoms): 1,088 s on 8 vCPUs (AMD EPYC).", "HSE06 single points in our DFT code, with a search for lower electronic states (96 atoms): 28 s on one H200."]}